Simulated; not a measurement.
{"title": "Ga(CH₃)₃(g) → Ga(CH₃)₂* + CH₃*, at two bonded surface atoms (bare Ga and bare Bi) on GaAs(110)", "sort": "dissociative adsorption", "process": "epitaxy on GaAs from the vapour, or its doping, pretreatment or contamination", "equation": "Ga(CH₃)₃(g) → Ga(CH₃)₂* + CH₃*", "surface": "GaAs(110): unreconstructed, and the face of cleavage rather than the usual one of growth. It is clean. The site is two bonded surface atoms (Ga and Bi), which are bare. In the equation, * marks a group on the surface.", "molecules": ["trimethylgallium"], "series": [{"series": "dissociative adsorption, as the site's atoms change (reaction: Ga(CH₃)₃(g) → Ga(CH₃)₂* + CH₃*; crystal: GaAs; face: (110); cover of the other sites: none; site: two bonded surface atoms)", "what_changes": "the site's atoms", "here": "at two bonded surface atoms (bare Ga and bare Bi)"}, {"series": "dissociative adsorption, as the reaction changes (crystal: GaAs; face: (110); cover of the other sites: none; at two bonded surface atoms (bare Ga and bare Bi))", "what_changes": "the reaction", "here": "Ga(CH₃)₃(g) → Ga(CH₃)₂* + CH₃*"}], "method": {"slab": "The slab has 5 atomic layers, and was built at the bulk's r²SCAN+rVV10 lattice constants. Its lowest layer is held, as is the underside's ending of H. The top's reconstruction and cover were chosen, and weren't tested against others. For this record DFT relaxed all but the 24 held atoms of the slab's 72 (BiGa₃₀As₂₉H₁₂), in a periodic cell of 11.98 by 11.30 Å at 90° (1.35 nm²) that is 27.5 Å high.", "dft": "Plane-wave PAW DFT in our DFT code, with a cutoff of 510 eV (around which the plane waves fade out), a 2×2 mesh of k-points shifted from Γ by 0.5 and 0.5 of a step, Gaussian smearing of 0.02 eV and a dipole correction. Each gas is one molecule in a box, at the same cutoff. Structures were converged on r²SCAN+rVV10's own forces, to 0.03 eV/Å unless a doubt says otherwise, by our optimiser, in which a learned potential only chooses the next point. Each energy is then a single point with a search for lower electronic states, magnetic ones included. The values in HSE06-D3(BJ), rev-vdW-DF2, RPBE and ωB97M-V are such single points on r²SCAN+rVV10's structures, and not those methods' own minima or saddles. RPBE has no dispersion term, so can put a state that dispersion binds, as it does a large adsorbed molecule, far too high.", "search": "Paths were searched with the potential PET-MAD (PET-MAD-S 1.6, learned from r²SCAN without spin), with D3(BJ) added. From 2 choices of reacting atoms it relaxed 97 poses with the bonds half made, tried to climb from 11 of them to saddles, and drove the bonds from 10 other starts, and found 15 paths, repeats included. The choices were of these sorts: Ga(CH₃)₂ goes to the Ga atom and CH₃ to the Bi atom; Ga(CH₃)₂ goes to the Bi atom and CH₃ to the Ga atom. 2 of the lowest paths were then tried in DFT. The record gives one that runs downhill from the gas if there is one, and otherwise the lowest, preferring those without side reactions. Each saddle has a negative curvature in DFT, and was followed down on both sides. A lower path, or another reaction altogether, may exist. Any barrier between the gas and the path's start wasn't searched for in DFT.", "zero_point_terms": "They are harmonic, from the vibrations of 19 atoms at and around the reacting bonds, with all the others held. Each is for r²SCAN+rVV10's own states, and needn't suit a method whose value is between others.", "warnings": "The optimiser's points go through the program's interface for dynamics, which can warn of a trajectory's energy whenever the search jumps to an unrelated structure. A real change of electronic state at a given structure shows against its single point, and is then listed as a doubt."}, "known_errors": ["This sort of step missed our check against measurements. Against 3 measured activation energies of hydrides' and HCl's sticking on Si(001) and Ge(001), with zero-point terms added and the lowest of our mechanisms for each, r²SCAN+rVV10 was off by 0.33 eV on average (98% of their mean size), and too low in each. On the same structures the error was 0.26 eV (77%) in HSE06-D3(BJ), 0.21 eV (62%) in rev-vdW-DF2, 0.19 eV (57%) in RPBE. An apparent activation energy of sticking is only a rough measure of the saddle's energy from the gas.", "In 94 random steps of this kind, a second search with two to four times the tries found a path more than 0.1 eV lower, or one with no barrier, in 6, where barriers averaged 1.0 eV. Six slower ones hadn't ended, and neither search can find a mechanism that wasn't among its routes.", "On our structures, mostly of non-metals, VASP's single points repeated 133 of r²SCAN+rVV10's barriers to 0.008 eV on average (1% of their mean size), and 159 reaction energies to 0.012 eV (1%). A finer k-mesh moved such values by under 0.01 eV on average (under 1%), and by 0.17 eV at most.", "Energies are electronic ones, extrapolated to no smearing, with no zero-point, thermal or entropy terms and no spin–orbit coupling. They hold for this slab and coverage, and the slab's size wasn't varied for this case."], "doubts": ["Some of these results are doubtful; see the notes after them."], "reacting_bonds": {"site_and_mechanism": "Ga(CH₃)₂ goes to the Bi atom and CH₃ to the Ga atom", "bonds_to_form": ["Ga73–Bi2", "C74–Ga5"], "bonds_to_break": ["Ga73–C74"]}, "outcome": "Two saddles were found on the path.", "values": [{"quantity": "barrier", "definition": "The energy of saddle 2 less that of intermediate 3. It's the path's largest rise from a minimum to a later saddle. In rev-vdW-DF2, RPBE and ωB97M-V, another of the path's saddles or minima gives a larger value, which is the one given.", "eV": {"r²SCAN+rVV10": 0.19, "HSE06-D3(BJ)": 0.18, "rev-vdW-DF2": 0.21, "RPBE": 0.19, "ωB97M-V": 0.23}, "agreement": "The slab's 4 methods with dispersion span 0.05 eV, or 26% of r²SCAN+rVV10's value.", "zero_point_term_to_add_eV": {"r²SCAN+rVV10": 0.0}}, {"quantity": "saddle's energy from the gas", "definition": "The energy of saddle 2 less that of the reactants apart. It's negative where the saddle lies below the gas's level.", "eV": {"r²SCAN+rVV10": -0.41, "HSE06-D3(BJ)": -0.55, "rev-vdW-DF2": -0.21, "RPBE": 0.62, "ωB97M-V": -0.41}, "agreement": "The slab's 4 methods with dispersion agree on the sign, and span 0.34 eV, or 83% of r²SCAN+rVV10's value. RPBE, without dispersion, has the opposite sign to r²SCAN+rVV10.", "zero_point_term_to_add_eV": {"r²SCAN+rVV10": 0.06}}, {"quantity": "reverse barrier", "definition": "The energy of saddle 2 less that of the path's end. It's the largest such rise on the way back from the path's end.", "eV": {"r²SCAN+rVV10": 0.7, "HSE06-D3(BJ)": 0.76, "rev-vdW-DF2": 0.67, "RPBE": 0.61, "ωB97M-V": 0.65}, "agreement": "The slab's 4 methods with dispersion span 0.11 eV, or 16% of r²SCAN+rVV10's value.", "zero_point_term_to_add_eV": {"r²SCAN+rVV10": 0.01}}, {"quantity": "largest rise", "definition": "Each method's own largest rise from one state to a later one, between the reactants and the products, among the states that it calculated. In r²SCAN+rVV10 it's from intermediate 3 to saddle 2.", "eV": {"r²SCAN+rVV10": 0.19, "HSE06-D3(BJ)": 0.18, "rev-vdW-DF2": 0.21, "RPBE": 0.62, "ωB97M-V": 0.23}, "agreement": "The slab's 4 methods with dispersion span 0.05 eV, or 26% of r²SCAN+rVV10's value.", "zero_point_term_to_add_eV": {"r²SCAN+rVV10": 0.0}}, {"quantity": "adsorption energy", "definition": "The energy of intermediate 3 less that of the reactants apart. It's negative where the gas binds, before it reacts. Only places near the reacting sites were searched.", "eV": {"r²SCAN+rVV10": -0.6, "HSE06-D3(BJ)": -0.73, "rev-vdW-DF2": -0.37, "RPBE": 0.6, "ωB97M-V": -0.56}, "agreement": "The slab's 4 methods with dispersion agree on the sign, and span 0.36 eV, or 60% of r²SCAN+rVV10's value. RPBE, without dispersion, has the opposite sign to r²SCAN+rVV10.", "zero_point_term_to_add_eV": {"r²SCAN+rVV10": 0.06}}, {"quantity": "reaction energy", "definition": "The energy of the path's end less that of the reactants apart. It's negative where the step releases energy. The product is the minimum in which this path ends, and may not be the lowest.", "eV": {"r²SCAN+rVV10": -1.11, "HSE06-D3(BJ)": -1.31, "rev-vdW-DF2": -0.88, "RPBE": 0.01, "ωB97M-V": -1.05}, "agreement": "The slab's 4 methods with dispersion agree on the sign, and span 0.43 eV, or 39% of r²SCAN+rVV10's value.", "zero_point_term_to_add_eV": {"r²SCAN+rVV10": 0.05}}], "rate_constants": {"about": "log₁₀ of rates in s⁻¹ over one saddle at one site, by harmonic transition-state theory. Each takes its method's energies, and r²SCAN+rVV10's quantum vibrations of the atoms that the zero-point terms cover, with those under 50 cm⁻¹ raised to that. The spread is that of the methods with dispersion. It isn't the whole error, since tunnelling, other paths, anharmonic motion and the other atoms' entropy are left out. None is given where a barrier is too low for the theory, or from a molecule that the method binds by under 3kT. They haven't been checked against measurements, and aren't rates of growth or etching.", "tables": [{"of": "From the gas over saddle 2. It's for a free site and an ideal gas at 1 Torr, and holds while adsorbed molecules mostly desorb again. None is given where they would mostly fill the site.", "rates": [{"celsius": 400, "log10_per_second": {"r²SCAN+rVV10": 2.0, "HSE06-D3(BJ)": 3.0, "rev-vdW-DF2": 0.5, "RPBE": -5.7, "ωB97M-V": 2.0}, "spread_in_decades": 2.5}, {"celsius": 550, "log10_per_second": {"r²SCAN+rVV10": 1.7, "HSE06-D3(BJ)": 2.5, "rev-vdW-DF2": 0.4, "RPBE": -4.7, "ωB97M-V": 1.6}, "spread_in_decades": 2.1}, {"celsius": 700, "log10_per_second": {"r²SCAN+rVV10": 1.4, "HSE06-D3(BJ)": 2.1, "rev-vdW-DF2": 0.4, "RPBE": -3.9, "ωB97M-V": 1.4}, "spread_in_decades": 1.7}]}, {"of": "From intermediate 3 over saddle 2. The molecule can desorb instead, so this doesn't rank gases by how readily they react. In rev-vdW-DF2, RPBE and ωB97M-V another saddle or minimum gives a larger rise, so there the step is probably slower.", "rates": [{"celsius": 400, "log10_per_second": {"r²SCAN+rVV10": 11.2, "HSE06-D3(BJ)": 11.3, "rev-vdW-DF2": 11.5, "RPBE": null, "ωB97M-V": 11.5}, "spread_in_decades": 0.3}, {"celsius": 550, "log10_per_second": {"r²SCAN+rVV10": 11.5, "HSE06-D3(BJ)": 11.6, "rev-vdW-DF2": 11.7, "RPBE": null, "ωB97M-V": 11.8}, "spread_in_decades": 0.3}, {"celsius": 700, "log10_per_second": {"r²SCAN+rVV10": 11.7, "HSE06-D3(BJ)": 11.7, "rev-vdW-DF2": 11.9, "RPBE": null, "ωB97M-V": 11.9}, "spread_in_decades": 0.2}]}, {"of": "Backwards from the path's end over saddle 2.", "rates": [{"celsius": 400, "log10_per_second": {"r²SCAN+rVV10": 6.8, "HSE06-D3(BJ)": 6.3, "rev-vdW-DF2": 7.1, "RPBE": 7.5, "ωB97M-V": 7.2}, "spread_in_decades": 0.9}, {"celsius": 550, "log10_per_second": {"r²SCAN+rVV10": 7.8, "HSE06-D3(BJ)": 7.4, "rev-vdW-DF2": 8.0, "RPBE": 8.3, "ωB97M-V": 8.1}, "spread_in_decades": 0.7}, {"celsius": 700, "log10_per_second": {"r²SCAN+rVV10": 8.4, "HSE06-D3(BJ)": 8.1, "rev-vdW-DF2": 8.6, "RPBE": 8.9, "ωB97M-V": 8.7}, "spread_in_decades": 0.6}]}]}, "notes": ["Where two minima follow each other on the path, the saddle between them wasn't located. They can differ in conformation or in bonding."], "states": {"about": "All of these are r²SCAN+rVV10's, unless a key names another method. An atom's number is its place in the cell, and a bonded neighbour is any atom within about 1.3 times the sum of the covalent radii, which at a saddle can be a mere contact. Energies count from the surface before the step, with any arriving gas far away. An imaginary wavenumber is from DFT's curvature along a direction that the optimiser's model gave, so its size is a lower limit. A slab's gap and edges are those of the whole thin slab at its k-points, surface states and underside included, so they aren't the material's own. Those points omit Γ, so they can overstate even the slab's gap, and serve only to compare states. Where a molecule has no bound empty level, its LUMO is a state of its box. The dipole is the whole cell's, and is positive where its positive end is on top.", "in_order": [{"state": "the surface before the step", "is": "a minimum", "bonded_neighbours_Å": {"Bi2": "Ga5 2.66, Ga4 2.67, Ga14 2.76", "Ga5": "As3 2.40, As17 2.41, Bi2 2.66"}, "bader_charges_e": {"Bi2": -0.17, "Ga5": 0.53}, "gap_eV": {"r²SCAN+rVV10": 1.73, "HSE06-D3(BJ)": 2.11}, "band_edges_from_the_vacuum_eV": {"r²SCAN+rVV10": {"highest_filled": -5.38, "lowest_empty": -3.65}, "HSE06-D3(BJ)": {"highest_filled": -5.55, "lowest_empty": -3.44}}, "dipole_e_Å": -0.05}, {"state": "the arriving gas", "is": "a molecule of GaC₃H₉", "lengths_Å": {"Ga73–C74": 1.96}, "bonded_neighbours_Å": {"Ga73": "C78 1.96, C74 1.96, C82 1.96", "C74": "H76 1.09, H77 1.09, H75 1.09, Ga73 1.96"}, "bader_charges_e": {"Ga73": 1.31, "C74": -0.41}, "homo_lumo_gap_eV": {"r²SCAN+rVV10": 5.45, "HSE06-D3(BJ)": 6.18}}, {"state": "the path's start", "is": "a minimum", "energy_eV": -0.55, "lengths_Å": {"Ga73–Bi2": 3.27, "C74–Ga5": 3.14, "Ga73–C74": 1.97}, "bonded_neighbours_Å": {"Bi2": "Ga4 2.68, Ga5 2.68, Ga14 2.74, Ga73 3.27", "Ga5": "As3 2.40, As17 2.42, Bi2 2.68", "Ga73": "C78 1.97, C74 1.97, C82 1.97, Bi2 3.27", "C74": "H76 1.09, H77 1.09, H75 1.10, Ga73 1.97"}, "bader_charges_e": {"Bi2": -0.21, "Ga5": 0.57, "Ga73": 1.27, "C74": -0.43, "sum over the atoms from the gas": -0.1}, "gap_eV": {"r²SCAN+rVV10": 1.76, "HSE06-D3(BJ)": 2.14}, "dipole_e_Å": -0.01}, {"state": "intermediate 1", "is": "a minimum", "energy_eV": -0.55, "lengths_Å": {"Ga73–Bi2": 3.23, "C74–Ga5": 3.05, "Ga73–C74": 1.98}}, {"state": "saddle 1", "is": "a saddle", "energy_eV": -0.54, "lengths_Å": {"Ga73–Bi2": 3.12, "C74–Ga5": 2.81, "Ga73–C74": 1.99}, "angles_deg": {"C74–Ga73–Bi2": 112, "Ga73–C74–Ga5": 81}, "imaginary_wavenumber_per_cm": 22, "bonded_neighbours_Å": {"Bi2": "Ga4 2.67, Ga5 2.71, Ga14 2.73, Ga73 3.12", "Ga5": "As3 2.41, As17 2.44, Bi2 2.71", "Ga73": "C78 1.97, C82 1.97, C74 1.99, Bi2 3.12", "C74": "H76 1.09, H77 1.09, H75 1.10, Ga73 1.99"}, "bader_charges_e": {"Bi2": -0.21, "Ga5": 0.58, "Ga73": 1.24, "C74": -0.47, "sum over the atoms from the gas": -0.1}, "gap_eV": {"r²SCAN+rVV10": 1.75, "HSE06-D3(BJ)": 2.14}, "dipole_e_Å": 0.02}, {"state": "intermediate 2", "is": "a minimum", "energy_eV": -0.6, "lengths_Å": {"Ga73–Bi2": 2.91, "C74–Ga5": 2.25, "Ga73–C74": 2.14}, "other_bonds_since_the_reactants": "Ga5–Ga73 formed"}, {"state": "intermediate 3", "is": "a minimum", "energy_eV": -0.6, "lengths_Å": {"Ga73–Bi2": 2.91, "C74–Ga5": 2.24, "Ga73–C74": 2.15}, "bonded_neighbours_Å": {"Bi2": "Ga4 2.67, Ga14 2.73, Ga5 2.82, Ga73 2.91", "Ga5": "C74 2.24, As3 2.43, As17 2.46, Ga73 2.70, Bi2 2.82", "Ga73": "C82 1.95, C78 1.96, C74 2.15, Ga5 2.70, Bi2 2.91", "C74": "H75 1.09, H77 1.09, H76 1.10, Ga73 2.15, Ga5 2.24"}, "bader_charges_e": {"Bi2": -0.27, "Ga5": 0.66, "Ga73": 1.18, "C74": -0.55, "sum over the atoms from the gas": -0.04}, "gap_eV": {"r²SCAN+rVV10": 1.76, "HSE06-D3(BJ)": 2.14}, "dipole_e_Å": 0.19, "other_bonds_since_the_reactants": "Ga5–Ga73 formed"}, {"state": "saddle 2", "is": "a saddle", "energy_eV": -0.41, "lengths_Å": {"Ga73–Bi2": 2.69, "C74–Ga5": 2.0, "Ga73–C74": 2.96}, "angles_deg": {"C74–Ga73–Bi2": 89, "Ga73–C74–Ga5": 81}, "imaginary_wavenumber_per_cm": 19, "bonded_neighbours_Å": {"Bi2": "Ga4 2.66, Ga73 2.69, Ga14 2.73, Ga5 2.77", "Ga5": "C74 2.00, As3 2.45, As17 2.47, Bi2 2.77", "Ga73": "C78 1.94, C82 1.95, Bi2 2.69", "C74": "H75 1.09, H77 1.09, H76 1.10, Ga5 2.00"}, "bader_charges_e": {"Bi2": -0.49, "Ga5": 0.79, "Ga73": 1.13, "C74": -0.42, "sum over the atoms from the gas": 0.0}, "gap_eV": {"r²SCAN+rVV10": 1.72, "HSE06-D3(BJ)": 2.1}, "dipole_e_Å": 0.37}, {"state": "intermediate 4", "is": "a minimum", "energy_eV": -0.94, "lengths_Å": {"Ga73–Bi2": 2.7, "C74–Ga5": 1.97, "Ga73–C74": 5.48}, "bonded_neighbours_Å": {"Bi2": "Ga4 2.65, Ga73 2.70, Ga14 2.73, Ga5 2.78", "Ga5": "C74 1.97, As3 2.42, As17 2.47, Bi2 2.78", "Ga73": "C82 1.96, C78 1.96, Bi2 2.70", "C74": "H77 1.09, H75 1.09, H76 1.09, Ga5 1.97"}, "bader_charges_e": {"Bi2": -0.38, "Ga5": 0.87, "Ga73": 1.03, "C74": -0.39, "sum over the atoms from the gas": -0.13}, "gap_eV": {"r²SCAN+rVV10": 1.79, "HSE06-D3(BJ)": 2.18}, "dipole_e_Å": 0.24}, {"state": "the path's end", "is": "a minimum", "energy_eV": -1.11, "lengths_Å": {"Ga73–Bi2": 2.97, "C74–Ga5": 1.97, "Ga73–C74": 5.9}, "bonded_neighbours_Å": {"Bi2": "Ga4 2.64, Ga14 2.74, Ga5 2.82, Ga73 2.97", "Ga5": "C74 1.97, As3 2.46, As17 2.49, Bi2 2.82", "Ga73": "C82 1.96, C78 1.96, As1 2.56, Bi2 2.97", "C74": "H75 1.09, H77 1.09, H76 1.09, Ga5 1.97"}, "bader_charges_e": {"Bi2": -0.33, "Ga5": 0.85, "Ga73": 1.1, "C74": -0.39, "sum over the atoms from the gas": -0.07}, "gap_eV": {"r²SCAN+rVV10": 1.77, "HSE06-D3(BJ)": 2.16}, "dipole_e_Å": 0.15, "other_bonds_since_the_reactants": "As1–Ga73 formed"}]}, "structures": {"about": "Positions in Å of the reacting groups and the atoms that hold them, with the vacuum along +z. The slab is periodic in its plane, so two bonded atoms may be printed a cell apart. The minima and saddles are r²SCAN+rVV10's.", "the path's start": "As1 -0.05 1.14 15.50; Bi2 3.99 0.96 15.81; As3 8.03 1.14 15.50; Ga4 1.91 2.40 14.92; Ga5 6.07 2.40 14.93; Ga14 4.00 -0.09 13.28; As17 5.99 4.17 13.28; Ga73 4.11 3.34 18.05; C74 5.81 4.18 17.51; H75 6.01 5.04 18.16; H76 6.66 3.50 17.62; H77 5.80 4.59 16.49; C78 4.17 1.95 19.43; H79 4.22 2.43 20.42; H80 3.29 1.32 19.42; H81 5.06 1.32 19.34; C82 2.36 4.11 17.56; H83 2.12 4.96 18.21; H84 2.34 4.51 16.54; H85 1.55 3.38 17.69", "saddle 1": "As1 -0.09 1.14 15.49; Bi2 3.92 0.91 15.79; As3 7.99 1.13 15.52; Ga4 1.87 2.38 14.90; Ga5 6.02 2.45 15.05; Ga14 4.01 -0.10 13.25; As17 5.98 4.15 13.30; Ga73 4.67 3.14 17.83; C74 6.27 4.18 17.24; H75 6.21 5.01 17.96; H76 7.22 3.69 17.41; H77 6.28 4.69 16.28; C78 5.06 1.77 19.19; H79 5.30 2.27 20.13; H80 4.22 1.11 19.36; H81 5.93 1.17 18.91; C82 2.87 3.95 17.68; H83 2.78 4.79 18.37; H84 2.69 4.35 16.68; H85 2.10 3.22 17.93", "saddle 2": "As1 -0.07 1.15 15.50; Bi2 4.00 1.08 15.56; As3 7.98 1.12 15.50; Ga4 1.83 2.45 14.87; Ga5 6.18 2.78 15.40; Ga14 4.03 -0.23 13.16; As17 6.00 4.12 13.34; Ga73 4.47 1.90 18.08; C74 6.34 3.93 17.03; H75 5.53 4.65 17.13; H76 6.45 3.36 17.96; H77 7.27 4.50 16.93; C78 5.80 0.86 19.03; H79 6.17 1.41 19.89; H80 5.35 -0.08 19.36; H81 6.64 0.62 18.37; C82 3.20 3.30 18.52; H83 3.47 3.80 19.46; H84 3.17 4.05 17.72; H85 2.20 2.87 18.62", "the path's end": "As1 0.08 1.32 15.27; Bi2 4.01 1.16 15.79; As3 7.99 1.09 15.54; Ga4 2.05 2.59 14.75; Ga5 6.25 2.83 15.49; Ga14 3.96 -0.07 13.35; As17 6.00 4.09 13.36; Ga73 1.50 0.45 17.21; C74 6.27 3.92 17.14; H75 5.45 4.64 17.14; H76 6.16 3.25 17.99; H77 7.22 4.46 17.23; C78 1.51 -1.50 17.42; H79 1.71 -1.78 18.46; H80 0.55 -1.94 17.12; H81 2.31 -1.93 16.82; C82 1.39 1.81 18.61; H83 2.19 1.67 19.34; H84 1.47 2.82 18.21; H85 0.43 1.72 19.13"}, "notes_on_the_results": {"doubts": ["One of the potential's lowest adsorbed complexes reacted as DFT relaxed it, by this step or another, so there may be a way with no barrier, or a deeper well before the saddle."]}, "run_times": ["relaxations with the learned potential PET-MAD and D3(BJ) (72 atoms): 23 s on 8 vCPUs (AMD EPYC).", "search for the step's paths with the learned potential PET-MAD and D3(BJ) (85 atoms): 1,517 s on 16 vCPUs (AMD EPYC).", "r²SCAN+rVV10 relaxation in our DFT code, with the learned potential PET-MAD choosing the steps, 3 runs (72 to 85 atoms): 66 to 526 s each on 16 vCPUs (AMD EPYC).", "r²SCAN+rVV10 single point in our DFT code, with a search for lower electronic states, 11 runs (72 to 85 atoms): 138 to 517 s each on 16 vCPUs (AMD EPYC, Intel Xeon).", "r²SCAN+rVV10 relaxation of a molecule in our DFT code, with the learned potential PET-MAD choosing the steps (13 atoms): 19 s on 8 vCPUs (AMD EPYC).", "r²SCAN+rVV10 single point of a molecule in our DFT code, with a search for lower electronic states (13 atoms): 30 s on 8 vCPUs (AMD EPYC).", "r²SCAN+rVV10 search for saddles and their ends in our DFT code, with the learned potential PET-MAD choosing the steps (85 atoms): 6,971 s on 16 vCPUs (AMD EPYC).", "rev-vdW-DF2 single point of a molecule in our DFT code, with a search for lower electronic states (13 atoms): 15 s on 8 vCPUs (AMD EPYC).", "RPBE single point of a molecule in our DFT code, with a search for lower electronic states (13 atoms): 14 s on 8 vCPUs (AMD EPYC).", "HSE06-D3(BJ) single point of a molecule in our DFT code, with a search for lower electronic states (13 atoms): 25 s on 8 vCPUs (AMD EPYC).", "ωB97M-V single point of a molecule in our DFT code, with a search for lower electronic states (13 atoms): 55 s on 8 vCPUs (AMD EPYC).", "rev-vdW-DF2 single point in our DFT code, with a search for lower electronic states (72 atoms): 178 s on 16 vCPUs (Intel Xeon).", "RPBE single point in our DFT code, with a search for lower electronic states (72 atoms): 70 s on 16 vCPUs (AMD EPYC).", "HSE06-D3(BJ) single point in our DFT code, with a search for lower electronic states (72 atoms): 22 s on one H100.", "ωB97M-V single point in our DFT code, with a search for lower electronic states (72 atoms): 64 s on one H100.", "rev-vdW-DF2 single points on 6 structures in our DFT code, with a search for lower electronic states (85 atoms): 1,048 s on 16 vCPUs (AMD EPYC 9755).", "RPBE single points on 6 structures in our DFT code, with a search for lower electronic states (85 atoms): 913 s on 16 vCPUs (AMD EPYC 9755).", "HSE06-D3(BJ) single points on 6 structures in our DFT code, with a search for lower electronic states (85 atoms): 143 s on one H100.", "ωB97M-V single points on 6 structures in our DFT code, with a search for lower electronic states (85 atoms): 415 s on one H100.", "r²SCAN+rVV10 force constants by finite differences in our DFT code, 7 runs (72 to 85 atoms): 1,008 to 5,055 s each on 16 vCPUs (AMD EPYC, Intel Xeon, Intel Xeon 6975P-C).", "r²SCAN+rVV10 force constants by finite differences in our DFT code (13 atoms): 217 s on 8 vCPUs (AMD EPYC)."]}